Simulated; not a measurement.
{"formula": "Er2Ni2In", "space_group": "P4/mbm", "property": "electric field gradients and quadrupole couplings", "method": {"name": "r²SCAN", "program": "our DFT code", "known_error": "In our tests on 74 crystals, 83 quadrupole couplings of various elements lay typically 10% from the measured ones, and within 25% four times in five, though small ones can be far off."}, "notes": ["The gradients are for atoms at rest. Vzz is the tensor's principal value of largest size. A coupling is the size of eQVzz/h, for the isotope's tabulated quadrupole moment Q (Stone, IAEA, INDC(NDS)-0833, 2021).", "Spin–orbit coupling is left out, which can move the gradients at and beside In. In our tests it moved some heavy elements' by next to nothing, and Bi's in Bi₂Se₃ by over half.", "The gradient at Ni is less sure than the known error says. In our repeats of gradients over 0.3 × 10²¹ V/m² that passed our other checks, our DFT code's and VASP's sizes differed by over a quarter at 17 of 48 sites of Ni and 12 of 44 of Ir, against 4% of all others.", "In our tests on five metals of lanthanides with 4f in the core, each relaxed in both codes, our DFT code's and VASP's gradients at atoms other than the lanthanide and Pt differed by up to a quarter, and small ones and their asymmetries by more.", "Any hyperfine field from the 4f moments of Er is left out.", "The remaining notes are on the crystal's structure and ground state.", "A real form can lie above another if it is made at high pressure or temperature. DFT can also misrank two forms, as r²SCAN puts rutile above anatase, and hcp Co above bcc.", "Er is calculated as trivalent, with its 4f electrons held in the core, so their moment and levels are left out. Its PAW file is pslibrary's, regenerated with an added f projector that was set by agreement with VASP."], "caution": "Some of these results are doubtful; see the notes after them.", "structure": {"cell": {"a": 7.312, "c": 3.566}, "sites": [["Er", "4g", 0.1752, 0.6752, 0], ["Ni", "4h", 0.3808, 0.8808, 0.5], ["In", "2b", 0, 0, 0.5]], "relaxed_in": "r²SCAN", "starting_structure": "a calculated one from the Materials Project"}, "values": {"sites": {"Er": {"Vzz_1e21_V_per_m2": null}, "Ni": {"Vzz_1e21_V_per_m2": 6.79, "asymmetry": 0.13, "isotope": "61Ni", "quadrupole_coupling_size_MHz": 26.6, "highest_NQR_line_MHz": 13.3}, "In": {"Vzz_1e21_V_per_m2": 9.86, "asymmetry": 0.0, "Vzz_axis": "along c", "isotope": "115In", "quadrupole_coupling_size_MHz": 184, "highest_NQR_line_MHz": 30.7}}}, "ground_state": {"method": "r²SCAN", "program": "our DFT code", "energy_above_hull_meV_per_atom": 29, "magnetic_order_without_4f_moments": "none"}, "notes_on_the_results": {"notes": ["In 10²¹ V/m², Vzz comes out as +8.33 (asymmetry 0.13) at Er. That isn't given as a value, since the 4f electrons are frozen as a round shell, which leaves out their own gradient.", "By Löwdin's projections, In's p orbital along the axis of Vzz holds 0.73 electrons, and the two across it 0.90 each on average. These counts move charge from anions to cations, so they compare only between sites with like neighbours, and to about 0.03 electron. In our tests an imbalance of under 0.2 electron followed the gradient poorly.", "At Ni, a coarser mesh of k-points may change the gradient by up to a quarter, or by 0.04 × 10²¹ V/m² where it is small.", "The remaining notes are on the crystal's structure and ground state.", "The crystal lies 29 meV per atom above another structure of this formula, one from the Materials Project in space group Cmmm."]}, "run_times": {"this_property": ["Our DFT code, r²SCAN single point with electric field gradients (10 atoms, 2,106 k-points): 22 s on 16 vCPUs (AMD EPYC).", "Our DFT code, r²SCAN single point with electric field gradients (10 atoms, 980 k-points): 38 s on 4 vCPUs (AMD EPYC).", "Our DFT code, r²SCAN single point (10 atoms, 448 k-points): 35 s on 4 vCPUs (AMD EPYC).", "Together these used 11 vCPU-minutes."]}}